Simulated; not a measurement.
{"formula": "Rb2NpBr4F2", "space_group": "C2/m", "property": "effective masses", "method": {"name": "r²SCAN+rVV10 without spin–orbit coupling or phonons, as the bare bands' conductivity masses, averaged over each edge's carriers at 300 K", "program": "The DFT code and BoltzTraP2 26.3.1"}, "notes": ["A carrier's mass is the harmonic mean over directions.", "The distance to the next band is the least at one k-point, among the states within 0.1 eV of the edge.", "The masses are averaged over magnetic domains.", "The moments are held in their order, which a real crystal may have lost at 300 K. Another order, even of nearly the same energy, can halve or double a heavy mass.", "Values are capped at 50 mₑ. A heavier mass is only rough, and the interpolation's noise can make it far too light.", "In reality an actinide's 5f bands are much changed by spin–orbit coupling and by correlation, which are left out, so the figures for any edge that is made of them are only a rough guide.", "The remaining notes are on the crystal's structure and ground state.", "A partly filled 5f shell has several states in r²SCAN, and a calculation can end in one that is up to 0.1 eV per atom above the lowest, with another gap and another ranking of the magnetic orders.", "The ground state's moments on neptunium are the spins alone, without the orbital moments that spin–orbit coupling brings. The real moments on neptunium, and their order, may be quite different, or they may vanish.", "r²SCAN puts the filled 5f levels of neptunium too high and the empty ones too low, so the real gap may be much wider than r²SCAN's, as it was by 1.5 to 2 eV in our tests of three dioxides.", "With spin–orbit coupling a gap in r²SCAN+rVV10 is usually too narrow, so it needn't be nearer the real one than the gap without.", "r²SCAN+rVV10 can choose the wrong magnetic order, or give one to a crystal that really has none."], "caution": "Some of these results are doubtful; see the notes after them.", "structure": {"cell": {"a": 11.848, "b": 7.872, "c": 5.85, "beta": 101.69}, "sites": [["Rb", "4i", 0.3309, 0, 0.6747], ["Np", "2a", 0, 0, 0], ["Br", "8j", 0.1056, 0.2591, 0.7905], ["F", "4i", 0.1408, 0, 0.2801]], "relaxed_in": "r²SCAN+rVV10", "starting_structure": "a calculated one from the Alexandria database"}, "values": {"electron_mass_mₑ": "over 50", "electron_masses_by_direction_mₑ": {"at 10° from c": "over 50", "along b": "over 50", "at 10° from the normal to the bc plane": "over 50"}, "electron_density_of_states_mass_mₑ": 24, "effective_density_of_conduction_states_at_300_K_per_cm3": 2.9e+21, "distance_to_the_next_conduction_band_of_its_spin_eV": 0.05, "hole_mass_mₑ": 13, "hole_masses_by_direction_mₑ": {"normal to the ab plane": 6.6, "along a": 18, "along b": 34}, "hole_density_of_states_mass_mₑ": 8.0, "effective_density_of_valence_states_at_300_K_per_cm3": 5.7e+20, "distance_to_the_next_valence_band_of_its_spin_eV": 0.0}, "ground_state": {"method": "r²SCAN+rVV10", "program": "dft", "energy_above_hull_meV_per_atom": 35, "magnetic_order": "antiferromagnetic"}, "notes_on_the_results": {"notes": ["Electrons: 290 mₑ at 10° from c, 440 along b and 1300 at 10° from the normal to the bc plane, with a harmonic mean of 460. Their density-of-states mass, with all bands and valleys, is 23.6 mₑ. At the edge's own wavevector, the next band of its spin lies 0.05 eV higher. Among the states within 0.1 eV of the edge, that vertical distance is no smaller.", "The gap of these bands, 1.78 eV, is well under HSE06's, 3.20, so their edges may be other states than the real ones, or have other shapes.", "The magnetic cell is twice as large as the crystal's primitive cell. That folds the bands, so the next band can be the same one, brought from another wavevector."], "on_the_method": {"known_error": "We have no test on magnets or on bands as narrow as its electrons' and holes', whose masses depend strongly on the functional, and whose real carriers often hop as small polarons."}}, "run_times": {"this_property": ["r²SCAN+rVV10 single point with band energies, 4 runs (18 atoms, 80 k-points, spin-polarised): from 79 s (bands at 58 k-points) to 4.7 min (bands at 320 k-points) on 16 vCPUs, summing to 10 min.", "BoltzTraP2, band interpolation and Boltzmann transport (18 atoms, 16 bands, 220 irreducible k-points): 5 s on 4 vCPUs (Intel Xeon).", "Together these used 2.8 vCPU-hours."]}}